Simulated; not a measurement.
{"formula": "LiNb3O8", "space_group": "Cmcm", "property": "point defect", "of": {"defect": "F on O's site", "site": ["O", "4c", 0, 0.9208, 0.25]}, "method": {"name": "HSE06 supercell at one k-point, with the atoms held where r²SCAN left them after a search in PBEsol, and corrected for its size", "program": "VASP 6.6.1, with our DFT code for the band gap and the permittivities, and pydefect 0.10.1 for the correction"}, "notes": ["Only the nearest neighbours are listed, so longer bonds may be left out.", "In such a compound of Nb, HSE06's gap may be too wide as well as too narrow, and the levels' depths err with it.", "The remaining notes are on the crystal's structure and ground state.", "In a wide-gap oxide of Ti, V, Nb, Ta, Mo or W, the gap in r²SCAN is typically 0 to 15% below the measured edge of absorption, by our tests."], "caution": "Some of these results are doubtful; see the notes after them.", "values": {"host_band_gap_eV": 4.15, "stable_charges": [1, 0], "further_charges_may_be_stable": true, "transition_levels": [{"charges": "+1/0", "above_valence_band_eV": null, "below_conduction_band_eV": null}]}, "structure": {"cell": {"a": 3.804, "b": 20.675, "c": 8.832}, "sites": [["Li", "4c", 0, 0.0139, 0.25], ["Nb", "4c", 0, 0.2596, 0.25], ["Nb", "8f", 0, 0.1274, 0.5562], ["O", "4c", 0, 0.788, 0.25], ["O", "4c", 0, 0.9208, 0.25], ["O", "8f", 0, 0.0645, 0.0746], ["O", "8f", 0, 0.2039, 0.0919], ["O", "8f", 0, 0.3469, 0.0909]], "relaxed_in": "r²SCAN", "starting_structure": "a guess, made by putting other elements into another crystal's structure, and relaxing or resizing it with learned potentials"}, "ground_state": {"method": "r²SCAN", "program": "our DFT code", "energy_above_hull_meV_per_atom": 36, "magnetic_order": "none"}, "notes_on_the_results": {"notes": ["Charges from +1 to −1 were calculated, in a supercell of 72 atoms whose images lie 9.6 Å apart. There, at one mean-value k-point, away from Γ, VASP relaxed twelve defect structures with PBEsol, and then, with r²SCAN, the best at each charge that the defect held. A relaxation stops, often at its first step in the second functional, once it is predicted to gain under 4 meV more in the first or 8 meV in the second, and that gain is counted. One that runs out of steps may have up to 50 meV left. The size correction (after Kumagai and Oba) uses a static permittivity of 7 to 22 by axis. Of three sites it is on the one that is lowest at a charge of +1, by 0.10 and 1.01 eV in PBEsol. Its other charges were started only there, and on another site its levels may differ. Of the five sites that O has, only three were calculated.", "VASP then ran HSE06 on two of the defect's structures and on the perfect cell, with the atoms held. Those are the states that were stable in r²SCAN or might become so, and the hybrid hasn't tested any other charge. The valence-band top is the perfect cell's highest level, moved by r²SCAN's step from its k-point to the true top, and the gap of 4.1 eV is HSE06's by our DFT code.", "A carrier is widely spread in the hybrid. In so small a cell its exchange with itself and the size correction then make its level too deep, so that isn't settled.", "As the Fermi level rises through the gap, the defect's charge goes from +1 to 0. (+1/0) isn't settled, and came out 4.02 eV above the valence-band top and 0.13 eV below the conduction-band bottom. No negative state was found to be stable in the gap (but no starting structure put a second electron into the first one's distortion).", "Counting from the valence-band top, the study from r²SCAN's energies, in the same gap, has (+1/0) at 3.89 eV. That study's energy at a charge of 0 isn't plain r²SCAN's, whose self-interaction tends to spread a carrier. The trapped electron's energy is taken from its orbital, as calculated in the same structure without that carrier.", "At a charge of +1, it has 1 Li at 1.87 Å and 2 Nb at 2.19 Å, where O had 1 Li at 1.92 Å and 2 Nb at 1.98 Å. At a charge of 0, with one unpaired electron and 55% of the atoms' spin on two Nb, it has 1 Li at 1.81 Å and 2 Nb at 2.17 to 2.22 Å, where O had 1 Li at 1.92 Å and 2 Nb at 1.98 Å.", "At a charge of 0, HSE06 leaves a force of 1.0 eV/Å, net of any in the perfect cell, on an atom, so that state might gain up to some tenths of an eV by relaxing. At a charge of 0 a carrier has a wide orbital, which in so small a cell gains up to 0.13 eV too much by exchange with itself, so it may be bound that much less.", "At a charge of −1 the extra electrons spread widely from each of the search's usual starting structures that settled in PBEsol, whose conduction band lies too low. So four distorted starting structures were relaxed again at a k-point where that band lies 0.33 eV higher. None gave a settled structure with those electrons localised in the gap. A DX centre isn't ruled out.", "The remaining notes are on the crystal's structure and ground state.", "The crystal lies 36 meV per atom above another structure of this formula, a measured one (COD 9015591) in space group P2_1/c."], "on_the_method": {"known_error": "Twenty donors' levels were 0.13 eV from measured ones on average, but the eight deeper than 0.1 eV were 0.3 off and the worst 1.2."}}, "run_times": {"this_property": ["Our DFT code, r²SCAN single point (24 atoms, 36 k-points): 11 s on 4 vCPUs (AMD EPYC).", "Our DFT code, HSE06 single point with band energies (24 atoms, 36 k-points, bands at 1 k-point): 84 s on 16 vCPUs (AMD EPYC).", "Our DFT code, r²SCAN single point with band energies (24 atoms, 80 k-points, bands at 4 k-points): 22 s on 4 vCPUs (AMD EPYC).", "Our DFT code, r²SCAN DFPT Γ-point phonons, permittivity and Born charges with their ground state (24 atoms, 36 k-points, further k-points of its own for the field's response): 49 s on 16 vCPUs (AMD EPYC).", "pydefect, finite-size charge corrections, 15 runs: 2 to 3 s each on 4 vCPUs, summing to 32 s.", "Its runs, timed or not, include those on the perfect crystal, and the semilocal search for the defect's structures."]}}